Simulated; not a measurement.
{"material": "amorphous Al₇₄Si₂₆ oxynitride with 43% N", "nominal_atomic_percent": {"Al": 31.6, "N": 24.64, "O": 32.66, "Si": 11.1}, "how_its_cells_were_made": "The learned potential PET-MAD-S 1.6 cooled 6 melts of about 100 atoms (starting temperature 3500 to 4300 K) at 77 to 94 K/ps, with its pressure corrected to DFT's, to 45% of their starting temperature, and then to 300 K in a few ps. VASP, in r²SCAN+rVV10 without spin, then relaxed each glass's atoms and volume at 0 K. Springs kept the hot anions from pairing. So fast a quench leaves more disorder than a real glass has, and the composition may really crystallise or unmix.", "cell": "Number 5 of 6. One cell's values scatter about the glass's.", "atoms_in_the_cell": {"Al": 30, "N": 24, "O": 31, "Si": 11}, "structure": {"method": "A learned potential's quench, last relaxed in r²SCAN+rVV10 by our DFT code.", "cubic_cell_side_angstrom": 10.252, "positions_angstrom": {"Al": [[1.56, 0.38, 7.39], [2.7, 2.79, 2.09], [4.06, 9.09, 8.45], [6.72, 4.08, 7.15], [5.9, 8.51, 3.52], [8.49, 1.61, 1.5], [8.54, 8.42, 5.41], [3.51, 0.54, 0.17], [0.42, 2.81, 0.43], [1.81, 6.48, 8.28], [7.87, 6.96, 10.09], [3.13, 9.96, 2.73], [4.3, 5.87, 8.13], [8.6, 4.72, 5.19], [0.58, 6.81, 3.74], [5.09, 7.78, 0.91], [7.38, 0.8, 4.17], [9.31, 1.67, 6.12], [5.39, 3.12, 4.83], [8.71, 4.93, 2.1], [6.56, 9.81, 0.19], [4.12, 9.14, 5.66], [0.9, 9.94, 10.16], [5.45, 5.12, 0.92], [2.79, 5.69, 0.69], [6.81, 0.08, 7.15], [9.09, 8.86, 8.65], [0.36, 0.93, 2.67], [6.37, 2.06, 9.56], [6.32, 6.69, 6.03]], "N": [[10.19, 8.31, 4.67], [6.74, 1.25, 1.02], [4.17, 6.43, 1.84], [4.02, 4.93, 9.69], [8.18, 6.69, 5.85], [3.9, 1.23, 1.99], [5.03, 3.34, 1.11], [4.84, 0.06, 7.04], [4.52, 4.55, 3.93], [9.02, 6.29, 1.01], [4.79, 9.29, 10.11], [4.51, 1.97, 9.1], [0.66, 6.33, 6.85], [10.15, 1.02, 0.82], [4.25, 9.15, 3.88], [2.29, 2.7, 0.27], [1.15, 2.54, 3.04], [1.4, 6.22, 9.98], [2.3, 6.3, 4.43], [6.8, 4.38, 5.11], [8.72, 4.56, 7.08], [9.79, 5.12, 3.72], [7.26, 3.38, 8.77], [6.05, 1.91, 3.65]], "O": [[8.18, 9.16, 7.05], [9.39, 2.96, 4.92], [2.93, 5.34, 7.13], [10.25, 8.44, 10.25], [8.84, 0.89, 3.15], [3.41, 7.43, 8.38], [7.24, 9.27, 4.45], [1.06, 7.21, 2.13], [2.66, 1.73, 7.01], [5.15, 7.9, 6.4], [6.85, 5.05, 2.35], [6.16, 6.53, 0.04], [6.92, 0.55, 8.82], [1.54, 10.14, 3.59], [2.49, 4.64, 2.18], [2.3, 9.32, 6.1], [8.86, 6.99, 8.51], [6.32, 8.64, 1.84], [2.26, 9.81, 1.12], [5.83, 5.59, 7.36], [2.59, 10.13, 8.89], [9.54, 2.07, 7.74], [9.03, 3.29, 1.55], [6.08, 6.81, 4.17], [1.43, 4.0, 5.38], [7.77, 8.71, 9.86], [0.23, 9.94, 8.4], [0.36, 0.51, 5.86], [7.61, 1.19, 5.91], [5.15, 2.81, 6.58], [10.03, 3.85, 9.46]], "Si": [[3.36, 5.62, 3.25], [1.03, 9.49, 5.02], [0.45, 3.62, 4.11], [8.94, 3.43, 8.38], [6.08, 5.22, 3.79], [0.28, 6.99, 0.72], [5.47, 1.93, 2.05], [4.21, 1.66, 7.41], [1.86, 5.49, 5.88], [9.23, 6.18, 7.14], [3.83, 3.26, 10.02]]}}, "density": {"method": "The volume that VASP's r²SCAN+rVV10 gave after the learned potential's quench.", "known_error": "It was 4% from the measured density (root mean square) in 45 oxide glasses and dense films.", "g_per_cm3": 3.01}, "thermal_conductivity": {"method": "Calculated by the harmonic theory of Allen and Feldman, in r²SCAN+rVV10 without spin, by our plane-wave PAW DFT code. That relaxed the cell's atoms again at its volume, to 0.003 eV/Å, and found its force constants by perturbation theory, at 500 eV and Γ. They were interpolated to 4×4×4 wavevectors, with the long-ranged forces of the Born charges. A mode's diffusivity sums its couplings to the others by the heat flux, and we gave that sum's delta function a Gaussian's standard deviation of 1.7 meV, which is four spacings of the lower half of the modes. The modes have Bose–Einstein statistics, and the structure is frozen at every temperature. Anharmonicity, the long free paths of sound waves, any electrons' heat and a film's interfaces are left out.", "known_error": "It usually reads low, and it failed its check on films. For about 55 bulk oxide glasses at room temperature, it gave a median 0.8 of the measured value, and 0.65 to 1.1 for eight in ten. About a quarter of those were measured as diffusivities, which we multiplied by our own heat capacities. For 19 oxide and nitride films the median was 0.8 too, but that range was 0.5 to 1.6, and it predicted the changes between one laboratory's films no better than assuming none. In–Zn and In–Ga–Zn oxides read 0.45 to 0.75, and no oxide of Hf or Zr could be checked. Other temperatures are nearly unchecked, and the cold values can be much lower still, as Si₃N₄'s was at 100 K.", "at_300_k_w_per_m_k": 1.4, "along_x_y_and_z_at_300_k_w_per_m_k": [1.48, 1.26, 1.47], "by_temperature_w_per_m_k": {"100 K": 0.532, "150 K": 0.852, "200 K": 1.1, "250 K": 1.27, "300 K": 1.4, "400 K": 1.57, "500 K": 1.67, "600 K": 1.74}}, "dielectric_response": {"method": "Perturbation theory in r²SCAN+rVV10 by our DFT code, on a shifted 2×2×2 mesh, with the ions' part from the harmonic modes at Γ. One soft mode can dominate that part in a cell.", "known_error": "These weren't themselves checked against measurements. In 356 oxide cells both constants were a median 2% above those of a method in VASP, whose static constant erred by about 25% against measured oxides. That one was 1.6 to 1.8 times too high for five of nine films with much La or Zr, and only 0.4 to 0.6 of the four highest measured constants, those of Nb₂O₅, SrTa₂O₆, LaLuO₃ and a bismuth borate.", "electronic_dielectric_constant": 3.33, "static_dielectric_constant": 8.88, "mean_born_charges_e": {"Al": 2.73, "N": -2.27, "O": -1.97, "Si": 3.05}}, "run_times": ["r²SCAN+rVV10 relaxation, perturbation theory with a field and Allen–Feldman sums in our DFT code (96 atoms): 296 s on 16 vCPUs (AMD EPYC)."]}